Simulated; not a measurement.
{"material": "amorphous Si₈₀Al₂₀ oxynitride with 71% N", "nominal_atomic_percent": {"Al": 8.33, "N": 41.44, "O": 16.93, "Si": 33.3}, "how_its_cells_were_made": "The learned potential PET-MAD-S 1.6 cooled 6 melts of about 102 atoms (starting temperature 3700 to 4100 K) at 81 to 90 K/ps, with its pressure corrected to DFT's, to 45% of their starting temperature, and then to 300 K in a few ps. VASP, in r²SCAN+rVV10 without spin, then relaxed each glass's atoms and volume at 0 K. Springs kept the hot anions from pairing. So fast a quench leaves more disorder than a real glass has, and the composition may really crystallise or unmix.", "cell": "Number 3 of 6. One cell's values scatter about the glass's.", "atoms_in_the_cell": {"Al": 8, "N": 42, "O": 17, "Si": 34}, "structure": {"method": "A learned potential's quench, last relaxed in r²SCAN+rVV10 by our DFT code.", "cubic_cell_side_angstrom": 10.264, "positions_angstrom": {"Al": [[1.56, 0.37, 1.25], [8.4, 0.44, 1.4], [4.18, 4.74, 6.09], [9.55, 6.2, 1.03], [9.34, 5.94, 8.55], [7.81, 6.74, 4.28], [6.6, 5.64, 1.96], [10.07, 4.57, 4.76]], "N": [[6.19, 3.67, 9.25], [4.96, 9.76, 7.02], [7.36, 2.94, 6.74], [4.83, 8.83, 9.69], [6.26, 3.05, 4.21], [8.31, 6.58, 2.3], [3.7, 4.17, 4.43], [10.2, 0.25, 4.35], [4.71, 8.33, 5.09], [7.63, 7.43, 6.0], [5.11, 7.09, 7.69], [9.11, 7.5, 9.83], [1.27, 8.25, 9.26], [1.68, 1.53, 2.58], [6.15, 0.14, 4.05], [8.77, 4.9, 10.09], [1.86, 1.05, 5.73], [1.01, 6.69, 1.39], [1.22, 1.56, 10.14], [7.27, 8.94, 8.4], [0.63, 6.15, 7.59], [0.72, 3.2, 4.07], [10.17, 9.66, 1.43], [4.49, 9.33, 2.39], [7.37, 9.12, 0.98], [7.44, 3.92, 1.84], [3.27, 6.71, 3.2], [5.92, 5.23, 5.89], [7.56, 10.06, 5.91], [5.72, 1.75, 1.67], [8.16, 1.36, 3.01], [6.16, 7.23, 3.1], [3.79, 3.09, 10.05], [5.77, 1.29, 8.94], [4.48, 2.72, 6.49], [3.46, 6.35, 10.17], [6.39, 6.54, 10.21], [8.69, 1.91, 0.4], [8.46, 8.87, 3.54], [2.5, 4.32, 1.89], [7.64, 5.73, 7.97], [10.12, 8.89, 6.82]], "O": [[3.47, 0.65, 0.47], [9.65, 2.76, 8.52], [9.72, 4.02, 6.36], [10.25, 3.83, 1.58], [5.01, 4.93, 2.04], [1.15, 8.36, 3.52], [2.51, 8.78, 1.02], [9.59, 1.28, 6.6], [0.6, 5.95, 4.05], [2.97, 1.18, 8.17], [1.84, 3.34, 7.18], [4.04, 1.5, 3.84], [2.54, 8.15, 6.89], [9.61, 10.23, 9.2], [1.71, 4.57, 9.44], [3.16, 5.45, 7.25], [8.22, 4.94, 4.61]], "Si": [[5.43, 2.44, 0.04], [2.06, 7.36, 0.25], [9.9, 1.55, 9.56], [5.04, 0.61, 2.88], [4.0, 9.4, 0.78], [3.68, 5.0, 2.95], [7.89, 0.17, 4.23], [2.97, 4.58, 0.24], [6.95, 2.56, 2.7], [7.02, 4.04, 5.38], [1.78, 4.87, 7.81], [6.0, 2.61, 7.78], [9.07, 2.74, 7.02], [1.12, 1.56, 4.19], [1.53, 6.83, 3.06], [7.47, 8.1, 2.33], [4.87, 7.08, 9.41], [1.08, 7.83, 7.56], [5.75, 9.86, 8.52], [10.12, 9.25, 3.18], [0.33, 0.15, 6.04], [5.85, 9.65, 5.53], [2.77, 2.05, 6.83], [4.15, 8.23, 6.71], [1.26, 3.23, 2.44], [7.14, 5.07, 9.42], [10.12, 8.91, 10.02], [6.56, 6.44, 6.9], [8.8, 3.52, 0.91], [8.24, 8.81, 6.85], [4.57, 7.87, 3.46], [7.48, 8.06, 9.87], [2.79, 1.76, 9.66], [4.63, 2.77, 4.64]]}}, "density": {"method": "The volume that VASP's r²SCAN+rVV10 gave after the learned potential's quench.", "known_error": "It was 4% from the measured density (root mean square) in 45 oxide glasses and dense films.", "g_per_cm3": 3.12}, "thermal_conductivity": {"method": "Calculated by the harmonic theory of Allen and Feldman, in r²SCAN+rVV10 without spin, by our plane-wave PAW DFT code. That relaxed the cell's atoms again at its volume, to 0.003 eV/Å, and found its force constants by perturbation theory, at 500 eV and Γ. They were interpolated to 4×4×4 wavevectors, with the long-ranged forces of the Born charges. A mode's diffusivity sums its couplings to the others by the heat flux, and we gave that sum's delta function a Gaussian's standard deviation of 1.7 meV, which is four spacings of the lower half of the modes. The modes have Bose–Einstein statistics, and the structure is frozen at every temperature. Anharmonicity, the long free paths of sound waves, any electrons' heat and a film's interfaces are left out.", "known_error": "It usually reads low, and it failed its check on films. For about 55 bulk oxide glasses at room temperature, it gave a median 0.8 of the measured value, and 0.65 to 1.1 for eight in ten. About a quarter of those were measured as diffusivities, which we multiplied by our own heat capacities. For 19 oxide and nitride films the median was 0.8 too, but that range was 0.5 to 1.6, and it predicted the changes between one laboratory's films no better than assuming none. In–Zn and In–Ga–Zn oxides read 0.45 to 0.75, and no oxide of Hf or Zr could be checked. Other temperatures are nearly unchecked, and the cold values can be much lower still, as Si₃N₄'s was at 100 K.", "cautions": ["Some of these results are doubtful; see the notes after them."], "at_300_k_w_per_m_k": 1.39, "along_x_y_and_z_at_300_k_w_per_m_k": [1.35, 1.4, 1.42], "by_temperature_w_per_m_k": {"100 K": 0.5, "150 K": 0.815, "200 K": 1.06, "250 K": 1.25, "300 K": 1.39, "400 K": 1.58, "500 K": 1.7, "600 K": 1.77}, "notes_on_the_results": {"cautions": ["In this cell, halving or doubling the Gaussian changes the value at 100 K by 17%."]}}, "dielectric_response": {"method": "Perturbation theory in r²SCAN+rVV10 by our DFT code, on a shifted 2×2×2 mesh, with the ions' part from the harmonic modes at Γ. One soft mode can dominate that part in a cell.", "known_error": "These weren't themselves checked against measurements. In 356 oxide cells both constants were a median 2% above those of a method in VASP, whose static constant erred by about 25% against measured oxides. That one was 1.6 to 1.8 times too high for five of nine films with much La or Zr, and only 0.4 to 0.6 of the four highest measured constants, those of Nb₂O₅, SrTa₂O₆, LaLuO₃ and a bismuth borate.", "electronic_dielectric_constant": 3.83, "static_dielectric_constant": 8.65, "mean_born_charges_e": {"Al": 2.83, "N": -2.39, "O": -2.02, "Si": 3.29}}, "run_times": ["r²SCAN+rVV10 relaxation, perturbation theory with a field and Allen–Feldman sums in our DFT code (101 atoms): 348 s on 16 vCPUs (AMD EPYC)."]}